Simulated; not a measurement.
{"formula": "YMgSi3", "space_group": "Cmcm", "property": "relaxed structure and formation energy", "method": {"name": "r²SCAN", "program": "dft", "known_error": "On alloys and other crystals with few anions or none in our tests, it missed measured formation enthalpies by 0.05 eV per atom and volumes by 1.5% on average. Its competing phases and elements may have used any of our builds. Put on one zero, their energies agreed within 0.13 meV per atom in nine of ten, but about one magnetic run in fifty ended in another state."}, "notes": ["The hull is built from a list of measured and predicted phases of these elements, in the same method. Most of those were relaxed by a learned potential and then loosely by DFT, which in a few left the potential's cell as it was.", "In our tests the cohesive energies of 22 transition metals missed by 0.4 eV per atom on average, and a compound carries its elements' errors in proportion.", "The states at the Fermi level are averaged over about 0.1 eV.", "A label such as Si1 counts that element's sites, in the structure's order.", "The formation energy is relative to hcp Y (ferromagnetic in r²SCAN, unlike the real metal; the moments lower that metal by about 40 meV per Y atom), hcp Mg and diamond Si.", "Our list of phases has no other structure of this formula, so none was compared."], "values": {"formation_energy_eV_per_atom": -0.326, "energy_above_hull_meV_per_atom": 122, "cohesive_energy_eV_per_atom": 4.29, "band_gap_eV": 0.0, "states_at_fermi_level_per_eV_per_atom": 0.41, "unenhanced_sommerfeld_coefficient_mJ_per_K2_per_mol_of_atoms": 0.96, "density_g_per_cm3": 3.44, "volume_Å3_per_atom": 19.05, "magnetic_order": "none", "dimensions_of_bonding": 3, "is_polar": false, "nearest_neighbours_Å": {"Si–Si": 2.33, "Mg–Si": 2.73, "Y–Si": 3.0}, "neighbours": {"Mg": "7 Si (1 at 2.73, 4 at 2.84 and 2 at 2.86 Å)", "Y": "12 Si at 3.00 to 3.40 Å", "Si1": "2 Si at 2.38 Å (105° apart), 5 Mg (1 at 2.73 and 4 at 2.84 Å) and 2 Y at 3.40 Å", "Si2": "3 Si (2 at 2.33 and 1 at 2.39 Å) and 6 Y (4 at 3.00 and 2 at 3.22 Å)", "Si3": "3 Si (2 at 2.38 and 1 at 2.39 Å), 2 Mg at 2.86 Å and 4 Y at 3.06 Å"}, "shortest_distances_of_other_pairs_Å": {"Mg–Mg": 3.53, "Mg–Y": 3.77, "Y–Y": 3.78}, "lowest_mixture_of_other_formulas": [{"formula": "Y3Si5", "space_group": "P-62c", "share_of_atoms": 0.533, "formation_energy_eV_per_atom": -0.725, "structure_is_from": "our own calculations"}, {"formula": "Mg2Si", "space_group": "Fm-3m", "share_of_atoms": 0.3, "formation_energy_eV_per_atom": -0.204, "structure_is_from": "the Materials Project"}, {"formula": "Si", "share_of_atoms": 0.167}], "energy_above_that_mixture_meV_per_atom": 122}, "structure": {"cell": {"a": 4.089, "b": 24.64, "c": 3.782}, "sites": [["Mg", "4c", 0, 0.2059, 0.25], ["Y", "4c", 0, 0.9267, 0.25], ["Si", "4c", 0, 0.3165, 0.25], ["Si", "4c", 0, 0.5275, 0.25], ["Si", "4c", 0, 0.6246, 0.25]], "relaxed_in": "r²SCAN", "before_relaxation": {"source": "a guess, made by putting other elements into a known structure and scaling its cell", "space_group": "Cmcm", "cell": {"a": 4.278, "b": 23.816, "c": 3.794}, "sites": [["Mg", "4c", 0, 0.2026, 0.25], ["Y", "4c", 0, 0.9292, 0.25], ["Si", "4c", 0, 0.3262, 0.25], ["Si", "4c", 0, 0.5241, 0.25], ["Si", "4c", 0, 0.6193, 0.25]]}}, "notes_on_the_results": {"notes": ["DFT reaches this structure both by itself and after a learned potential has taken the relaxation's first steps. No distortion of lower symmetry was looked for, except any that an order of spins or orbitals brings, so the crystal may be unstable against one.", "No moments survive from a start with parallel spins."]}, "run_times": {"relaxation_and_ground_state": ["The learned potential PET-MAD, first guess at the structure, which DFT may not use (10 atoms): 14 s on 4 vCPUs (AMD EPYC).", "r²SCAN single point, 5 runs (10 atoms): from 7 s (168 k-points, light settings) to 13 s (168 k-points, spin-polarised, light settings) on 4 vCPUs (AMD EPYC), summing to 52 s.", "r²SCAN relaxation (10 atoms, 196 k-points, 6 steps): 9 s on 16 vCPUs (AMD EPYC).", "r²SCAN relaxation (10 atoms, 80 k-points, 8 steps): 14 s on 4 vCPUs (AMD EPYC).", "r²SCAN single point with band energies (10 atoms, 240 k-points, bands at 207 k-points): 8 s on 16 vCPUs (AMD EPYC).", "Together these used 9.9 vCPU-minutes."]}}